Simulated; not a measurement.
{"formula": "Cs2CN2", "space_group": "Immm", "property": "refractive index and optical absorption", "method": {"name": "r²SCAN+rVV10 by independent particles, moved to HSE06's gap, without excitons, local fields, phonons or spin–orbit coupling", "program": "dft", "known_error": "In our tests on 54 crystals with direct gaps over 1.2 eV, it missed the refractive index measured below the gap by 3% on average, while Abbe numbers were about a quarter too high, and absorption near the edge was often only half the measured."}, "notes": ["Local fields, which are strong in a molecule or a molecular ion, would lower the index most along its bonds, and can halve the birefringence.", "The onsets share the error of HSE06's gap. In our tests on 150 semiconductors to which it gave 1 to 4 eV, HSE06 missed the measured gap by 0.3 eV on average, and was up to about 1 eV too narrow in ionic ones.", "The remaining notes are on the crystal's structure and ground state.", "The gap in r²SCAN+rVV10 is typically 20 to 30% too narrow, by our tests."], "values": {"refractive_index_at_long_wavelengths": 1.71, "electronic_permittivity": 2.92, "refractive_index_at_589_nm": 1.75, "refractive_index_at_589_nm_by_polarisation": {"along a": 1.63, "along b": 1.96, "along c": 1.63}, "birefringence_at_long_wavelengths": 0.291, "birefringence_at_589_nm": 0.328, "abbe_number": 26, "onset_of_direct_absorption_at_1_per_μm_eV": 4.18, "onset_above_band_gap_eV": 0.77, "onset_of_direct_absorption_at_10_per_μm_eV": 4.45, "direct_absorption_at_589_nm_per_μm": 0, "efficiency_of_an_ideal_solar_cell_0.5_μm_thick_by_direct_absorption_percent": 0.1}, "structure": {"cell": {"a": 4.789, "b": 7.072, "c": 8.084}, "sites": [["Cs", "4i", 0, 0, 0.2498], ["C", "2b", 0, 0.5, 0.5], ["N", "4h", 0, 0.3255, 0.5]], "relaxed_in": "r²SCAN+rVV10", "starting_structure": "a calculated one from the Alexandria database"}, "ground_state": {"method": "r²SCAN+rVV10", "program": "dft", "energy_above_hull_meV_per_atom": 15, "magnetic_order": "none"}, "notes_on_the_results": {"notes": ["Every transition is moved up by 0.83 eV, which makes the least direct gap 3.41 eV, as in HSE06. That is also its band gap.", "The transition across r²SCAN+rVV10's least direct gap, at Γ, is forbidden or nearly so: its Kane energy 2|p|²/m is under 0.01 eV. No transition at that point up to 3.0 eV higher has a mean Kane energy of 1 eV.", "Direct absorption that is under 1 per μm, but can still matter in a thick piece, begins at the least direct gap of 3.41 eV.", "Some polarisation reaches 1 per μm at 4.14 eV, and at 4.31 eV all of them do, a spread of 0.17 eV. By axis, it is first reached at 4.20 eV along a, 4.14 eV along b and 4.31 eV along c.", "Up to 10 eV, the mean ε₂, smoothed by 0.1 eV, has peaks of 2.1 at 4.7 eV and 3.2 at 7.6 eV.", "The remaining notes are on the crystal's structure and ground state.", "The crystal lies 15 meV per atom above another structure of this formula, one built by analogy with a form of Rb₂CN₂, in space group C2/m."]}, "run_times": {"this_property": ["HSE06 single point with band energies (5 atoms, 75 k-points, bands at 4 k-points): 8 s on 16 vCPUs (AMD EPYC).", "r²SCAN+rVV10 single point with independent-particle optics (5 atoms, 144 k-points, 72-point k-mesh for the optics, 42 bands, k·p interpolation between the k-points): 18 s on 4 vCPUs (AMD EPYC).", "r²SCAN+rVV10 single point with independent-particle optics (5 atoms, 144 k-points, 1 k-point for the optics, 12 empty bands): 9 s on 4 vCPUs (AMD EPYC).", "Together these used 3.9 vCPU-minutes."]}}